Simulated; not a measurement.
{"formula": "Cr5FeRh6", "space_group": "Immm", "property": "plasma frequency and Fermi velocity", "method": {"name": "r²SCAN", "program": "The DFT code and BoltzTraP2 26.3.1", "known_error": "In our tests on 28 metals, its plasma frequencies missed the measured ones by 13% in the median and were mostly too high, most of all in the magnets Fe and FeSn, at 1.7 and 2.6 times the measured."}, "notes": ["BoltzTraP2 interpolated the bands from 15096 irreducible k-points. The sums over the Fermi surface are at 300 K, without spin–orbit coupling. The plasma frequency is Drude's, unscreened. All electrons are taken to have one mean free path λ, which isn't calculated. Correlations that make electrons heavier are left out.", "These are the figures of the magnetic order that is given, and can change much with that order.", "The remaining notes are on the crystal's structure and ground state.", "r²SCAN puts the magnetic metals Cr, Fe and Co too low in energy beside many of their compounds, so one that has been made can seem unstable, most of all where that element is among its competing phases.", "r²SCAN can give a metal moments that are too large, or that the real one lacks, and can choose the wrong order.", "r²SCAN's large moments on Cr made several metals' volumes over 5% too large in our tests."], "values": {"plasma_frequency_eV": 3.83, "rms_fermi_velocity_1e5_m_per_s": 2.73, "resistivity_times_mean_free_path_1e-16_ohm_m2": 10.4, "lowest_plasma_frequency_eV": 3.69, "highest_plasma_frequency_eV": 4.01, "resistivity_times_mean_free_path_along_best_axis_1e-16_ohm_m2": 9.2, "resistivity_times_mean_free_path_along_worst_axis_1e-16_ohm_m2": 11.6}, "structure": {"cell": {"a": 3.843, "b": 7.283, "c": 11.548}, "sites": [["Cr", "2a", 0, 0, 0], ["Cr", "4i", 0, 0, 0.3306], ["Cr", "4j", 0.5, 0, 0.1644], ["Fe", "2d", 0.5, 0, 0.5], ["Rh", "4h", 0, 0.2441, 0.5], ["Rh", "8l", 0, 0.2528, 0.1656]], "relaxed_in": "r²SCAN", "starting_structure": "a calculated one from the Alexandria database"}, "ground_state": {"method": "r²SCAN", "program": "dft", "energy_above_hull_meV_per_atom": 4, "magnetic_order": "antiferromagnetic"}, "notes_on_the_results": {"notes": ["The plasma frequency is 4.01 eV along a, 3.79 along c and 3.69 along b, with a root mean square of 3.83. On their own k-mesh, these sums have 1.01 states per eV and atom at the Fermi level.", "The resistivity times λ is 9.20 × 10⁻¹⁶ Ω m² along a, 10.6 along b and 11.6 along c, with a harmonic mean of 10.4."]}, "run_times": {"this_property": ["r²SCAN single point with band energies, 116 runs (24 atoms, 270 k-points, spin-polarised): from 47 s (bands at 50 k-points) to 3.5 min (bands at 236 k-points) on 16 vCPUs, summing to 4.1 h.", "BoltzTraP2, band interpolation and Boltzmann transport, 5 runs (24 atoms, 38 bands): from 5 s (50 irreducible k-points) to 30 s (1,998 irreducible k-points) on 4 vCPUs, summing to 61 s.", "BoltzTraP2, band interpolation and Boltzmann transport, 2 runs (24 atoms, 38 bands): 2.1 min (5,421 irreducible k-points) and 17 min (15,096 irreducible k-points) on 32 vCPUs (AMD EPYC).", "Together these used 75 vCPU-hours."]}}